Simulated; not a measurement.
{"formula": "K4P2S6·4H2O", "space_group": "P2_1/c", "property": "surface energy and band edges", "of": {"face": "(0 1 0)", "termination": "K, with KS at 0.88 Å beneath it as cut"}, "method": {"name": "r²SCAN on a slab, with HSE06 for the band edges that are marked so", "program": "dft", "known_error": "In our tests on ten faces, ionisation energies were on average 0.4 eV off in HSE06 and 0.8 in r²SCAN, and up to 1.1 and 1.7 too low (MgO), and seven faces' affinities 0.3 and 0.4 eV off on average, and up to 0.9 and 1.2; the surface energy is untested."}, "notes": ["The band edges are the crystal's own, and leave out the face's states in the gap.", "The cut breaks 16.8 K–S (3.23 to 3.83 Å) and 2.8 K–O (2.85 Å) bonds per nm², for the two new faces together.", "The slab is bare and stoichiometric. A learned potential (PET-OMat) chose its cut and starting positions, from which r²SCAN relaxed it, with its middle held. A reconstruction may have been missed.", "The remaining notes are on the crystal's structure and ground state.", "The gap in r²SCAN is typically 20 to 30% too narrow, by our tests."], "structure": {"cell": {"a": 7.919, "b": 11.332, "c": 11.64, "beta": 129.11}, "sites": [["K", "4e", -0.0002, 0.2255, 0.4003], ["K", "4e", 0.4806, 0.6514, 0.5303], ["H", "4e", 0.087, 0.004, 0.9153], ["H", "4e", 0.1351, 0.0128, 0.71], ["H", "4e", 0.2312, 0.0536, 0.0765], ["H", "4e", 0.3289, 0.5132, 0.2129], ["P", "4e", 0.3583, 0.5348, 0.8865], ["O", "4e", 0.2165, 0.0517, 0.9865], ["O", "4e", 0.2669, 0.5359, 0.26], ["S", "4e", 0.1603, 0.6236, 0.9109], ["S", "4e", 0.2108, 0.1105, 0.2563], ["S", "4e", 0.4869, 0.6445, 0.8225]], "relaxed_in": "r²SCAN", "starting_structure": "a calculated one from the Materials Project", "slab": {"atoms": 96, "thickness_A": 22.7, "surface_cell": {"a": 7.92, "b": 9.05, "gamma": 86.4}}}, "values": {"surface_energy_J_per_m2": 0.27, "ionisation_energy_eV": 4.72, "electron_affinity_eV": 1.4, "ionisation_energy_hse06_eV": 5.16, "electron_affinity_hse06_eV": 1.11, "gap_at_face_eV": 3.13, "filled_surface_states_above_valence_top_eV": 0.19, "tensile_surface_stress_averaged_over_directions_N_per_m": 0.1, "outer_atoms_move_out_from_slab_middle_A": {"K": -0.44}}, "ground_state": {"method": "r²SCAN", "program": "dft", "energy_above_hull_meV_per_atom": 7, "magnetic_order": "none"}, "run_times": {"this_property": ["The learned potential PET-OMat, first guess at the structure, which DFT may not use (48 atoms): 12 s on 4 vCPUs (AMD EPYC).", "The learned potential PET-OMat, screening and relaxations of candidate slabs, 4 runs: from 3.3 min (at most 128 atoms, 1 face) to 14 min (at most 128 atoms, 9 faces) on 16 vCPUs (AMD EPYC), summing to 34 min.", "r²SCAN relaxation in a fixed cell, 8 runs (6 k-points, cell with vacuum): from 31 s (48 atoms, 8 steps) to 2.3 min (96 atoms, 16 steps) on 16 vCPUs, summing to 12 min.", "r²SCAN single point, 14 runs: from 9 s (48 atoms, 3×3×3 k-mesh) to 66 s (144 atoms, 6 k-points, cell with vacuum) on 16 vCPUs, summing to 7.1 min.", "r²SCAN single point (48 atoms, 4 k-points, cell with vacuum): 51 s on 4 vCPUs (Intel Xeon).", "r²SCAN single point with band energies, 5 runs: from 6 s (48 atoms, 12 k-points, bands at 1 k-point) to 2.7 min (144 atoms, 6 k-points, bands at 14 k-points, cell with vacuum) on 16 vCPUs, summing to 9.3 min.", "r²SCAN single point with band energies (48 atoms, 8 k-points, bands at 1 k-point): 30 s on 4 vCPUs (Intel Xeon).", "HSE06 single point with band energies (48 atoms, 8 k-points, bands at 2 k-points): 23 s on 32 vCPUs (AMD EPYC).", "HSE06 single point, 4 runs (cell with vacuum): from 30 s (48 atoms, 4 k-points) to 2.4 min (96 atoms, 4 k-points) on 16 vCPUs (AMD EPYC), summing to 6.5 min.", "Together these used 19 vCPU-hours.", "These runs were for 4 cuts of its faces together."]}}